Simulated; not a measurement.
{"formula": "Ca6HfO8", "space_group": "Fm-3m", "property": "point defect", "of": {"defect": "interstitial H"}, "method": {"name": "DD-RSH-CAM supercell at one k-point, with the atoms held where r²SCAN left them after a search in PBEsol, and corrected for its size", "program": "VASP 6.6.1, with our DFT code for the band gap and the permittivities, and pydefect 0.10.1 for the correction", "known_error": "Hydrogen's levels were 0.13 eV from measured ones on average in eight semiconductors, though in wide gaps it came out deep where a shallow state is also seen."}, "notes": ["Charges from +1 to −1 were calculated, in a supercell of 60 atoms whose images lie 9.5 Å apart. There, at one mean-value k-point, away from Γ, VASP relaxed eleven defect structures with PBEsol, and then, with r²SCAN, the best at each charge that the defect held. A relaxation stops, often at its first step in the second functional, once it is predicted to gain under 4 meV more in the first or 8 meV in the second, and that gain is counted. One that runs out of steps may have up to 50 meV left. The size correction (after Kumagai and Oba) uses a static permittivity of 12.4.", "Only its likeliest places were calculated, so a lower one may have been missed. Only the nearest neighbours are listed, so longer bonds may be left out.", "The remaining notes are on the crystal's structure and ground state.", "The gap in r²SCAN is typically 20 to 30% too narrow, by our tests."], "structure": {"cell": {"a": 9.529}, "sites": [["Ca", "24d", 0, 0.25, 0.25], ["Hf", "4a", 0, 0, 0], ["O", "8c", 0.25, 0.25, 0.25], ["O", "24e", 0.2202, 0, 0]], "relaxed_in": "r²SCAN", "starting_structure": "a calculated one from the Materials Project"}, "values": {"host_band_gap_eV": 7.77, "stable_charges": [1, -1], "transition_levels": [{"charges": "+1/-1", "above_valence_band_eV": 5.57, "below_conduction_band_eV": 2.21}]}, "ground_state": {"method": "r²SCAN", "program": "our DFT code", "energy_above_hull_meV_per_atom": 12, "magnetic_order": "none"}, "notes_on_the_results": {"notes": ["VASP then ran DD-RSH-CAM on three of the defect's structures and on the perfect cell, with the atoms held. Those are the states that were stable in r²SCAN or might become so, and the hybrid hasn't tested any other charge. The valence-band top is the perfect cell's highest level, moved by r²SCAN's step from its k-point to the true top, and the gap of 7.8 eV is DD-RSH-CAM's by our DFT code. These values leave out spin–orbit coupling, which narrows the ground state's gap by 0.04 eV. DD-RSH-CAM's share of exact exchange falls from 100% at short range to 30% at long range, which is the inverse of the crystal's electronic permittivity, and is half way between at 0.3 Å. Where a band edge is made of d levels whose shell isn't full, DD-RSH-CAM's gap can be far too wide: by 1 to 3 eV in the monoxides from MnO to NiO (Liu et al., 2020, J. Phys.: Condens. Matter 32, 015502). In our tests it is 0.7 eV too wide in TiO₂, whose shell is empty, and in LiCoO₂, whose cobalt has no moment, it is 6.5 eV where HSE06 gives 4.2.", "As the Fermi level rises through the gap, the defect's charge goes from +1 to −1. (+1/−1) lies 5.57 eV above the valence-band top and 2.21 eV below the conduction-band bottom. It takes more than one electron at once (negative U), and there the charge 0 lies 1.07 eV higher.", "Counting from the valence-band top, the study from r²SCAN's energies, in HSE06's gap of 5.8 eV, has (+1/−1) at 4.14 eV. That puts (+1/−1) 1.70 eV below HSE06's conduction-band bottom.", "At a charge of +1, it has 1 O at 0.96 Å. At a charge of −1, it has 3 Ca at 2.11 Å and 3 O at 2.38 Å."]}, "run_times": {"this_property": ["Our DFT code, r²SCAN DFPT permittivity and Born charges with their ground state (15 atoms, 4×4×4 k-mesh, further k-points of its own for the field's response): 11 s on 16 vCPUs (AMD EPYC).", "Our DFT code, RPA@r²SCAN dielectric matrix at one q-point with its ground state (15 atoms, 4 k-points, 902 empty bands, 150 eV screening cutoff): 18 s on 16 vCPUs (AMD EPYC).", "Our DFT code, DD-RSH-CAM single point (15 atoms, 3×3×3 k-mesh): 22 s on 16 vCPUs (AMD EPYC).", "Our DFT code, r²SCAN single point (15 atoms, 4×4×4 k-mesh): 7 s on 4 vCPUs (AMD EPYC).", "Our DFT code, HSE06 single point (15 atoms, 3×3×3 k-mesh): 24 s on 16 vCPUs (AMD EPYC).", "Our DFT code, r²SCAN single point with band energies (15 atoms, 5×5×5 k-mesh, bands at 4 k-points): 7 s on 4 vCPUs (AMD EPYC).", "Our DFT code, r²SCAN DFPT Γ-point phonons, permittivity and Born charges with their ground state (15 atoms, 4×4×4 k-mesh, further k-points of its own for the field's response): 23 s on 16 vCPUs (AMD EPYC).", "pydefect, finite-size charge corrections, 13 runs: 2 to 3 s each on 4 vCPUs (AMD EPYC), summing to 32 s.", "Its runs, timed or not, include those on the perfect crystal, and the semilocal search for the defect's structures."]}}